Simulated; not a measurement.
{"formula": "Ni2ZnIn2", "space_group": "Immm", "property": "plasma frequency and Fermi velocity", "method": {"name": "r²SCAN", "program": "The DFT code and BoltzTraP2 26.3.1", "known_error": "In our tests on 28 metals, its plasma frequencies missed the measured ones by 13% in the median and were mostly too high, most of all in the magnets Fe and FeSn, at 1.7 and 2.6 times the measured."}, "notes": ["BoltzTraP2 interpolated the bands from 9497 irreducible k-points. The sums over the Fermi surface are at 300 K, without spin–orbit coupling. The plasma frequency is Drude's, unscreened. All electrons are taken to have one mean free path λ, which isn't calculated. Correlations that make electrons heavier are left out."], "structure": {"cell": {"a": 3.93, "b": 5.19, "c": 7.674}, "sites": [["Ni", "4g", 0, 0.2632, 0], ["Zn", "2b", 0, 0.5, 0.5], ["In", "4i", 0, 0, 0.3019]], "relaxed_in": "r²SCAN", "starting_structure": "a calculated one from the Alexandria database"}, "values": {"plasma_frequency_eV": 6.26, "rms_fermi_velocity_1e5_m_per_s": 7.23, "resistivity_times_mean_free_path_1e-16_ohm_m2": 9.76, "lowest_plasma_frequency_eV": 4.8, "highest_plasma_frequency_eV": 7.1, "resistivity_times_mean_free_path_along_best_axis_1e-16_ohm_m2": 7.54, "resistivity_times_mean_free_path_along_worst_axis_1e-16_ohm_m2": 15.7}, "ground_state": {"method": "r²SCAN", "program": "dft", "energy_above_hull_meV_per_atom": 65, "magnetic_order": "none"}, "notes_on_the_results": {"notes": ["The plasma frequency is 7.10 eV along a, 6.64 along c and 4.80 along b, with a root mean square of 6.26. On their own k-mesh, these sums have 0.45 states per eV and atom at the Fermi level.", "The resistivity times λ is 7.54 × 10⁻¹⁶ Ω m² along a, 9.01 along c and 15.7 along b, with a harmonic mean of 9.76."]}, "run_times": {"this_property": ["r²SCAN single point with band energies, 6 runs (5 atoms, 576 k-points): from 16 s (bands at 152 k-points) to 21 s (bands at 497 k-points) on 4 vCPUs (AMD EPYC), summing to 1.9 min.", "r²SCAN single point with band energies, 7 runs (5 atoms, 576 k-points): from 10 s (bands at 1,024 k-points) to 18 s (bands at 2,374 k-points) on 16 vCPUs (AMD EPYC), summing to 1.7 min.", "BoltzTraP2, band interpolation and Boltzmann transport, 3 runs (5 atoms, 4 bands): from 13 s (152 irreducible k-points) to 19 s (1,024 irreducible k-points) on 4 vCPUs (AMD EPYC), summing to 47 s.", "BoltzTraP2, band interpolation and Boltzmann transport, 2 runs (5 atoms, 4 bands): 40 s (3,263 irreducible k-points) and 5.9 min (9,497 irreducible k-points) on 32 vCPUs (AMD EPYC).", "Together these used 4.2 vCPU-hours."]}}